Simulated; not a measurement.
{"formula": "MgZr2Nb", "space_group": "P4/mmm", "property": "Bader charges", "method": {"name": "r²SCAN, with Bader's analysis of the density", "program": "our DFT code", "known_error": "In our tests on over 100 crystals, our DFT code's and VASP's mean charges of an element differed by 0.01 e in the median, and by about 0.3 e at most, in perchlorates, where our DFT code's match a calculation with all the electrons."}, "notes": ["A Bader charge is not an oxidation state: in a salt it's usually smaller, and in an alloy it also counts how the atoms share the space.", "Our own script averages the atoms' charges, and gives any maximum of the density on a bond between two like atoms of a non-metal or metalloid to those atoms.", "Electrons between the atoms, as in an electride, count as an atom's unless the density has a maximum there."], "caution": "The crystal's structure or ground state is in some doubt; see the notes after the results.", "structure": {"cell": {"a": 3.519, "c": 6.923}, "sites": [["Mg", "1a", 0, 0, 0], ["Zr", "2h", 0.5, 0.5, 0.2722], ["Nb", "1b", 0, 0, 0.5]], "relaxed_in": "r²SCAN", "starting_structure": "a calculated one from the Alexandria database"}, "values": {"mean_charges_e": {"Mg": 0.81, "Zr": 0.23, "Nb": -1.28}, "mean_basin_volumes_Å3": {"Mg": 12.2, "Zr": 23.1, "Nb": 27.3}}, "ground_state": {"method": "r²SCAN", "program": "our DFT code", "energy_above_hull_meV_per_atom": 74, "magnetic_order": "antiferromagnetic", "kind_of_order_is_decided_in_this_method": false}, "notes_on_the_results": {"notes": ["The remaining notes are on the crystal's structure and ground state.", "The magnetic order is undecided, since the lowest states are too close to rank with confidence. DFT often gives a metal weak moments that the real one lacks, so this one's may not be real."]}, "run_times": {"this_property": ["Our DFT code, r²SCAN single point with Bader charges (8 atoms, 1,200 k-points, spin-polarised): 53 s on 16 vCPUs (AMD EPYC)."]}}